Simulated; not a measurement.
{"formula": "SrMg14NiO16", "space_group": "Pmmm", "property": "electric field gradients and quadrupole couplings", "method": {"name": "r²SCAN+U (U = 2.4 eV on Ni)", "program": "our DFT code", "known_error": "In our tests on 74 crystals, none a known magnet or with a U, 83 quadrupole couplings lay typically 10% from the measured ones, but small ones can be far off, and in four salts with nearly degenerate d orbitals Fe's Mössbauer splittings were mostly 1.6 to 3 times too large."}, "notes": ["The gradients are for atoms at rest. Vzz is the tensor's principal value of largest size. A coupling is the size of eQVzz/h, for the isotope's tabulated quadrupole moment Q (Stone, IAEA, INDC(NDS)-0833, 2021). A site's number counts its element's sites in the structure's order.", "The gradient at Ni is less sure than the known error says. In our repeats of gradients over 0.3 × 10²¹ V/m² that passed our other checks, our DFT code's and VASP's sizes differed by over a quarter at 17 of 48 sites of Ni and 12 of 44 of Ir, against 4% of all others.", "The gradients are those of the magnetic state, whose order, uneven filling of the orbitals or slight distortion can give a site a gradient or an asymmetry that the structure's symmetry forbids. Where it makes a site's atoms differ, the largest is given. An NQR line leaves out the hyperfine field of that order, which would split it.", "The remaining notes are on the crystal's structure and ground state.", "In our tests on oxides of divalent Mn or Ni, the gap in r²SCAN with a U was mostly too narrow, by up to 1.8 eV.", "r²SCAN+U can choose the wrong magnetic order, or give one to a crystal that really has none."], "caution": "Some of these results are doubtful; see the notes after them.", "structure": {"cell": {"a": 4.338, "b": 8.54, "c": 8.552}, "sites": [["Sr", "1a", 0, 0, 0], ["Mg", "1c", 0, 0, 0.5], ["Mg", "1g", 0, 0.5, 0.5], ["Mg", "2o", 0.5, 0.2604, 0], ["Mg", "2p", 0.5, 0.2517, 0.5], ["Mg", "2s", 0.5, 0, 0.2595], ["Mg", "2t", 0.5, 0.5, 0.2499], ["Mg", "4u", 0, 0.2561, 0.2553], ["Ni", "1e", 0, 0.5, 0], ["O", "1b", 0.5, 0, 0], ["O", "1d", 0.5, 0, 0.5], ["O", "1f", 0.5, 0.5, 0], ["O", "1h", 0.5, 0.5, 0.5], ["O", "2m", 0, 0.2709, 0], ["O", "2n", 0, 0.2547, 0.5], ["O", "2q", 0, 0, 0.2719], ["O", "2r", 0, 0.5, 0.2557], ["O", "4v", 0.5, 0.2505, 0.2497]], "relaxed_in": "r²SCAN+U (U = 2.4 eV on Ni)", "starting_structure": "a calculated one from the Materials Project"}, "values": {"sites": {"Sr": {"Vzz_1e21_V_per_m2": -14.5, "asymmetry": 0.13, "isotope": "87Sr", "quadrupole_coupling_size_MHz": 107, "highest_NQR_line_MHz": 17.8}, "Mg1": {"Vzz_1e21_V_per_m2": -3.39, "asymmetry": 0.04, "Vzz_axis": "along c (towards a neighbouring O)", "isotope": "25Mg", "quadrupole_coupling_size_MHz": 16.3, "highest_NQR_line_MHz": 4.89}, "Mg2": {"Vzz_1e21_V_per_m2": 0.82, "asymmetry": 0.18, "Vzz_axis": "along a (towards a neighbouring O)", "isotope": "25Mg", "quadrupole_coupling_size_MHz": 3.95, "highest_NQR_line_MHz": 1.18}, "Mg3": {"Vzz_1e21_V_per_m2": 0.48, "asymmetry": 0.35, "Vzz_axis": "along a (towards a neighbouring O)", "isotope": "25Mg", "quadrupole_coupling_size_MHz": 2.32, "highest_NQR_line_MHz": 0.681}, "Mg4": {"Vzz_1e21_V_per_m2": 0.32, "asymmetry": 0.65, "Vzz_axis": "along a (towards a neighbouring O)", "isotope": "25Mg", "quadrupole_coupling_size_MHz": 1.55, "highest_NQR_line_MHz": 0.433}, "Mg5": {"Vzz_1e21_V_per_m2": 0.38, "asymmetry": 0.64, "Vzz_axis": "along a (towards a neighbouring O)", "isotope": "25Mg", "quadrupole_coupling_size_MHz": 1.82, "highest_NQR_line_MHz": 0.511}, "Mg6": {"Vzz_1e21_V_per_m2": 0.38, "asymmetry": 0.23, "Vzz_axis": "along a (towards a neighbouring O)", "isotope": "25Mg", "quadrupole_coupling_size_MHz": 1.82, "highest_NQR_line_MHz": 0.542}, "Mg7": {"Vzz_1e21_V_per_m2": -0.46, "asymmetry": 0.69, "Vzz_axis": "at 40° to its shortest bond (to O)", "isotope": "25Mg", "quadrupole_coupling_size_MHz": 2.22, "highest_NQR_line_MHz": 0.62}, "Ni": {"Vzz_1e21_V_per_m2": -10.7, "asymmetry": 0.05, "isotope": "61Ni", "quadrupole_coupling_size_MHz": 41.7, "highest_NQR_line_MHz": 20.9}, "O1": {"Vzz_1e21_V_per_m2": -9.68, "asymmetry": 0.0, "isotope": "17O", "quadrupole_coupling_size_MHz": 5.99, "highest_NQR_line_MHz": 1.8}, "O2": {"Vzz_1e21_V_per_m2": 1.16, "asymmetry": 0.04, "isotope": "17O", "quadrupole_coupling_size_MHz": 0.721, "highest_NQR_line_MHz": 0.216}, "O3": {"Vzz_1e21_V_per_m2": 3.92, "asymmetry": 0.37, "isotope": "17O", "quadrupole_coupling_size_MHz": 2.42, "highest_NQR_line_MHz": 0.709}, "O4": {"Vzz_1e21_V_per_m2": -0.161, "asymmetry": 0.55, "isotope": "17O", "quadrupole_coupling_size_MHz": 0.1, "highest_NQR_line_MHz": 0.028}, "O5": {"Vzz_1e21_V_per_m2": -0.52, "asymmetry": 0.94, "isotope": "17O", "quadrupole_coupling_size_MHz": 0.322, "highest_NQR_line_MHz": 0.086}, "O6": {"Vzz_1e21_V_per_m2": 0.89, "asymmetry": 0.49, "isotope": "17O", "quadrupole_coupling_size_MHz": 0.549, "highest_NQR_line_MHz": 0.158}, "O7": {"Vzz_1e21_V_per_m2": -4.12, "asymmetry": 0.12, "isotope": "17O", "quadrupole_coupling_size_MHz": 2.55, "highest_NQR_line_MHz": 0.764}, "O8": {"Vzz_1e21_V_per_m2": 1.35, "asymmetry": 0.74, "isotope": "17O", "quadrupole_coupling_size_MHz": 0.837, "highest_NQR_line_MHz": 0.231}, "O9": {"Vzz_1e21_V_per_m2": 0.23, "asymmetry": 0.27, "isotope": "17O", "quadrupole_coupling_size_MHz": 0.141, "highest_NQR_line_MHz": 0.042}}}, "ground_state": {"method": "r²SCAN+U", "program": "our DFT code", "energy_above_hull_meV_per_atom": 98, "magnetic_order": "antiferromagnetic"}, "notes_on_the_results": {"notes": ["Where the asymmetry is near 1, Vzz's sign and axis say little."]}, "run_times": {"this_property": ["Our DFT code, r²SCAN+U single point with electric field gradients (64 atoms, 81 k-points, spin-polarised): 76 s on 16 vCPUs (Intel Xeon)."]}}